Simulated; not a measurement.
{"material": "amorphous Ga₁O₀.₉₁N₀.₃₉ on GaN", "family": "amorphous insulators on GaN and silicon carbide", "design": {"channel": "GaN", "host": "Ga", "guest": null, "share": 0.2, "nitrogen": 0.3}, "what": "one periodic stack of amorphous Ga₁O₀.₉₁N₀.₃₉ and GaN(0001), with two interfaces", "formula": "Ga180H18N146O60", "method": "Quenched from the melt with the learned potential PET-MAD, and partly relaxed in r²SCAN with the channel's inner planes held. The barriers use this stack's line-up, HSE06 edges for the channel, and dielectric-dependent PBE0 edges for the vibrating glass. The channel is two mirrored halves, whose backs are capped with hydrogen and face each other across a gap.", "check_against_measurements": {"summary": "Barriers for holes were compared with 18 photoemission values from three groups, mostly of simple oxides on GaN. A change of insulator within one group's values was 0.63 eV off, against 1.03 eV for predicting no change, but among the metal oxides alone it was hardly better than predicting no change. Barriers for electrons failed the same check (1.6 eV off, no better than no change), and oxynitrides, the interface's own dipole and the other properties are unchecked.", "properties": {"barrier for holes": {"bar": "missed, with an error in a change of 0.63 eV, where 0.5 was allowed and predicting no change gives 1.03", "least_change_taken_as_resolved": "0.65 eV"}}, "failed": {"barrier for electrons": "an error in a change of 1.63 eV, against a bar of 0.50 and 1.60 for predicting no change"}}, "known_limit": "Against 12 measured cases on GaN and SiC, ten of this method's conduction edges were within about 0.8 eV, as often high as low. MgO's was about 3 eV too low, and that of an oxide of Al and Ti 1.5 eV too high. So a change in the barrier for electrons between insulators was no better than predicting none.", "caveats": ["By our own rule, a cell is partly crystallised if its cations' strongest Bragg peak is over half a perfect crystal's. Glassy ones have 0.15 to 0.4 of it, and some lie between.", "The hybrid's gaps of these glasses can miss those of real films by about 2 eV either way. Silica's is 9.9 eV against a measured 8.9 (Afanas'ev and Stesmans, 2000), and MgO's barriers on GaN are 2.3 eV for holes and 0.1 for electrons, against a measured 1.2 and 2.8 (Supardan and colleagues, 2019)."], "against_photoemission": "This very pair wasn't compared. In the check's Ga₂O₃ on GaN, the insulator's conduction edge over the channel's valence edge is 0.38 eV below one group's measured value, and the barrier for holes is within 0.1 eV of one group's measured value. Nitrogen moves the valence edge, and this design may miss by another amount.", "quench_ps": 13.8, "partly_crystallised": false, "strongest_bragg_peak_of_the_cations": 0.299, "barriers_ev": {"electrons": 0.287, "holes": -0.109}, "r2scan_gap_at_one_k_point_ev": 1.149, "largest_force_left_ev_angstrom": 0.09, "structure_from_learned_potential": {"lattice_angstrom": [[9.567, 5.524, 0.0], [-9.567, 5.524, 0.0], [0.0, 0.0, 48.62]], "sites_fractional": [["Ga", 0.0097, 0.5066, 0.5746], ["Ga", 0.1653, 0.8334, 0.5788], ["Ga", 0.0025, 0.0045, 0.5744], ["Ga", 0.17, 0.335, 0.5774], ["Ga", 0.3365, 0.6704, 0.5758], ["Ga", 0.3352, 0.1677, 0.5789], ["Ga", 0.5031, 0.5032, 0.576], ["Ga", 0.6686, 0.8408, 0.5762], ["Ga", 0.4964, 0.0051, 0.5793], ["Ga", 0.6704, 0.3396, 0.5748], ["Ga", 0.835, 0.6699, 0.5752], ["Ga", 0.8351, 0.1673, 0.5755], ["N", 0.1721, 0.6721, 0.5627], ["N", 0.332, 0.0029, 0.5647], ["N", 0.1723, 0.1706, 0.5641], ["N", 0.3361, 0.5011, 0.5638], ["N", 0.5018, 0.8409, 0.5639], ["N", 0.5005, 0.3353, 0.5643], ["N", 0.6665, 0.6704, 0.5635], ["N", 0.8346, 0.0024, 0.5622], ["N", 0.6659, 0.1689, 0.5643], ["N", 0.8396, 0.5055, 0.563], ["N", 0.0017, 0.8359, 0.5637], ["N", 0.0039, 0.3346, 0.5632], ["Ga", 0.1677, 0.6681, 0.5231], ["Ga", 0.3333, 0.0003, 0.5244], ["Ga", 0.1683, 0.1677, 0.5237], ["Ga", 0.3333, 0.5001, 0.5235], ["Ga", 0.5002, 0.8349, 0.5238], ["Ga", 0.4992, 0.333, 0.5236], ["Ga", 0.6664, 0.6673, 0.5233], ["Ga", 0.8331, 0.0001, 0.5227], ["Ga", 0.6657, 0.1658, 0.5238], ["Ga", 0.8344, 0.5008, 0.523], ["Ga", 0.0012, 0.8336, 0.5235], ["Ga", 0.0007, 0.3331, 0.5233], ["N", 0.0, 0.5, 0.5105], ["N", 0.1667, 0.8333, 0.5105], ["N", 0.0, 0.0, 0.5105], ["N", 0.1667, 0.3333, 0.5105], ["N", 0.3333, 0.6667, 0.5105], ["N", 0.3333, 0.1667, 0.5105], ["N", 0.5, 0.5, 0.5105], ["N", 0.6667, 0.8333, 0.5105], ["N", 0.5, 0.0, 0.5105], ["N", 0.6667, 0.3333, 0.5105], ["N", 0.8333, 0.6667, 0.5105], ["N", 0.8333, 0.1667, 0.5105], ["Ga", 0.0, 0.5, 0.4702], ["Ga", 0.1667, 0.8333, 0.4702], ["Ga", 0.0, 0.0, 0.4702], ["Ga", 0.1667, 0.3333, 0.4702], ["Ga", 0.3333, 0.6667, 0.4702], ["Ga", 0.3333, 0.1667, 0.4702], ["Ga", 0.5, 0.5, 0.4702], ["Ga", 0.6667, 0.8333, 0.4702], ["Ga", 0.5, 0.0, 0.4702], ["Ga", 0.6667, 0.3333, 0.4702], ["Ga", 0.8333, 0.6667, 0.4702], ["Ga", 0.8333, 0.1667, 0.4702], ["N", 0.1667, 0.6667, 0.4571], ["N", 0.3333, 1.0, 0.4571], ["N", 0.1667, 0.1667, 0.4571], ["N", 0.3333, 0.5, 0.4571], ["N", 0.5, 0.8333, 0.4571], ["N", 0.5, 0.3333, 0.4571], ["N", 0.6667, 0.6667, 0.4571], ["N", 0.8333, 1.0, 0.4571], ["N", 0.6667, 0.1667, 0.4571], ["N", 0.8333, 0.5, 0.4571], ["N", 0.0, 0.8333, 0.4571], ["N", 1.0, 0.3333, 0.4571], ["Ga", 0.1667, 0.6667, 0.4168], ["Ga", 0.3333, 1.0, 0.4168], ["Ga", 0.1667, 0.1667, 0.4168], ["Ga", 0.3333, 0.5, 0.4168], ["Ga", 0.5, 0.8333, 0.4168], ["Ga", 0.5, 0.3333, 0.4168], ["Ga", 0.6667, 0.6667, 0.4168], ["Ga", 0.8333, 1.0, 0.4168], ["Ga", 0.6667, 0.1667, 0.4168], ["Ga", 0.8333, 0.5, 0.4168], ["Ga", 0.0, 0.8333, 0.4168], ["Ga", 1.0, 0.3333, 0.4168], ["N", 0.0, 0.5, 0.4037], ["N", 0.1667, 0.8333, 0.4037], ["N", 0.0, 0.0, 0.4037], ["N", 0.1667, 0.3333, 0.4037], ["N", 0.3333, 0.6667, 0.4037], ["N", 0.3333, 0.1667, 0.4037], ["N", 0.5, 0.5, 0.4037], ["N", 0.6667, 0.8333, 0.4037], ["N", 0.5, 0.0, 0.4037], ["N", 0.6667, 0.3333, 0.4037], ["N", 0.8333, 0.6667, 0.4037], ["N", 0.8333, 0.1667, 0.4037], ["Ga", 0.0, 0.5, 0.3634], ["Ga", 0.1667, 0.8333, 0.3634], ["Ga", 0.0, 0.0, 0.3634], ["Ga", 0.1667, 0.3333, 0.3634], ["Ga", 0.3333, 0.6667, 0.3634], ["Ga", 0.3333, 0.1667, 0.3634], ["Ga", 0.5, 0.5, 0.3634], ["Ga", 0.6667, 0.8333, 0.3634], ["Ga", 0.5, 0.0, 0.3634], ["Ga", 0.6667, 0.3333, 0.3634], ["Ga", 0.8333, 0.6667, 0.3634], ["Ga", 0.8333, 0.1667, 0.3634], ["N", 0.1667, 0.6667, 0.3502], ["N", 0.3333, 1.0, 0.3502], ["N", 0.1667, 0.1667, 0.3502], ["N", 0.3333, 0.5, 0.3502], ["N", 0.5, 0.8333, 0.3502], ["N", 0.5, 0.3333, 0.3502], ["N", 0.6667, 0.6667, 0.3502], ["N", 0.8333, 1.0, 0.3502], ["N", 0.6667, 0.1667, 0.3502], ["N", 0.8333, 0.5, 0.3502], ["N", 0.0, 0.8333, 0.3502], ["N", 1.0, 0.3333, 0.3502], ["H", 0.3333, 1.0, 0.3293], ["H", 0.1667, 0.1667, 0.3293], ["H", 0.3333, 0.5, 0.3293], ["H", 0.5, 0.8333, 0.3293], ["H", 0.6667, 0.6667, 0.3293], ["H", 0.6667, 0.1667, 0.3293], ["H", 0.8333, 0.5, 0.3293], ["H", 0.0, 0.8333, 0.3293], ["H", 1.0, 0.3333, 0.3293], ["Ga", 0.0059, 0.4985, 0.9985], ["Ga", 0.1623, 0.8259, 0.998], ["Ga", 0.0043, 0.9961, 0.999], ["Ga", 0.1682, 0.3342, 0.0016], ["Ga", 0.3376, 0.6698, 0.0016], ["Ga", 0.3348, 0.164, 0.002], ["Ga", 0.4995, 0.495, 0.9978], ["Ga", 0.6621, 0.8239, 0.0003], ["Ga", 0.5001, 0.0024, 0.0025], ["Ga", 0.6733, 0.3386, 0.9988], ["Ga", 0.8353, 0.6647, 0.999], ["Ga", 0.8273, 0.1592, 0.0008], ["N", 0.1677, 0.6632, 0.0131], ["N", 0.3283, 0.9935, 0.0138], ["N", 0.1673, 0.1667, 0.0135], ["N", 0.3365, 0.5006, 0.0132], ["N", 0.5032, 0.8354, 0.0136], ["N", 0.5035, 0.3316, 0.0126], ["N", 0.6652, 0.6606, 0.0125], ["N", 0.8318, 0.9926, 0.0125], ["N", 0.6674, 0.1696, 0.0138], ["N", 0.8405, 0.4998, 0.013], ["N", 0.0011, 0.8318, 0.0132], ["N", 0.9975, 0.3286, 0.0126], ["Ga", 0.1661, 0.6664, 0.0532], ["Ga", 0.3315, 0.9982, 0.0536], ["Ga", 0.1661, 0.1661, 0.0536], ["Ga", 0.3346, 0.5001, 0.0534], ["Ga", 0.5008, 0.8336, 0.0539], ["Ga", 0.5014, 0.3338, 0.053], ["Ga", 0.6668, 0.6655, 0.0528], ["Ga", 0.8335, 0.9988, 0.0531], ["Ga", 0.6671, 0.1681, 0.0536], ["Ga", 0.8347, 0.5001, 0.0529], ["Ga", 0.0003, 0.8331, 0.0529], ["Ga", 0.9995, 0.3335, 0.0532], ["N", 0.0, 0.5, 0.0666], ["N", 0.1667, 0.8333, 0.0666], ["N", 0.0, 0.0, 0.0666], ["N", 0.1667, 0.3333, 0.0666], ["N", 0.3333, 0.6667, 0.0666], ["N", 0.3333, 0.1667, 0.0666], ["N", 0.5, 0.5, 0.0666], ["N", 0.6667, 0.8333, 0.0666], ["N", 0.5, 0.0, 0.0666], ["N", 0.6667, 0.3333, 0.0666], ["N", 0.8333, 0.6667, 0.0666], ["N", 0.8333, 0.1667, 0.0666], ["Ga", 0.0, 0.5, 0.1068], ["Ga", 0.1667, 0.8333, 0.1068], ["Ga", 0.0, 0.0, 0.1068], ["Ga", 0.1667, 0.3333, 0.1068], ["Ga", 0.3333, 0.6667, 0.1068], ["Ga", 0.3333, 0.1667, 0.1068], ["Ga", 0.5, 0.5, 0.1068], ["Ga", 0.6667, 0.8333, 0.1068], ["Ga", 0.5, 0.0, 0.1068], ["Ga", 0.6667, 0.3333, 0.1068], ["Ga", 0.8333, 0.6667, 0.1068], ["Ga", 0.8333, 0.1667, 0.1068], ["N", 0.1667, 0.6667, 0.12], ["N", 0.3333, 1.0, 0.12], ["N", 0.1667, 0.1667, 0.12], ["N", 0.3333, 0.5, 0.12], ["N", 0.5, 0.8333, 0.12], ["N", 0.5, 0.3333, 0.12], ["N", 0.6667, 0.6667, 0.12], ["N", 0.8333, 1.0, 0.12], ["N", 0.6667, 0.1667, 0.12], ["N", 0.8333, 0.5, 0.12], ["N", 0.0, 0.8333, 0.12], ["N", 1.0, 0.3333, 0.12], ["Ga", 0.1667, 0.6667, 0.1603], ["Ga", 0.3333, 1.0, 0.1603], ["Ga", 0.1667, 0.1667, 0.1603], ["Ga", 0.3333, 0.5, 0.1603], ["Ga", 0.5, 0.8333, 0.1603], ["Ga", 0.5, 0.3333, 0.1603], ["Ga", 0.6667, 0.6667, 0.1603], ["Ga", 0.8333, 1.0, 0.1603], ["Ga", 0.6667, 0.1667, 0.1603], ["Ga", 0.8333, 0.5, 0.1603], ["Ga", 0.0, 0.8333, 0.1603], ["Ga", 1.0, 0.3333, 0.1603], ["N", 0.0, 0.5, 0.1734], ["N", 0.1667, 0.8333, 0.1734], ["N", 0.0, 0.0, 0.1734], ["N", 0.1667, 0.3333, 0.1734], ["N", 0.3333, 0.6667, 0.1734], ["N", 0.3333, 0.1667, 0.1734], ["N", 0.5, 0.5, 0.1734], ["N", 0.6667, 0.8333, 0.1734], ["N", 0.5, 0.0, 0.1734], ["N", 0.6667, 0.3333, 0.1734], ["N", 0.8333, 0.6667, 0.1734], ["N", 0.8333, 0.1667, 0.1734], ["Ga", 0.0, 0.5, 0.2137], ["Ga", 0.1667, 0.8333, 0.2137], ["Ga", 0.0, 0.0, 0.2137], ["Ga", 0.1667, 0.3333, 0.2137], ["Ga", 0.3333, 0.6667, 0.2137], ["Ga", 0.3333, 0.1667, 0.2137], ["Ga", 0.5, 0.5, 0.2137], ["Ga", 0.6667, 0.8333, 0.2137], ["Ga", 0.5, 0.0, 0.2137], ["Ga", 0.6667, 0.3333, 0.2137], ["Ga", 0.8333, 0.6667, 0.2137], ["Ga", 0.8333, 0.1667, 0.2137], ["N", 0.1667, 0.6667, 0.2268], ["N", 0.3333, 1.0, 0.2268], ["N", 0.1667, 0.1667, 0.2268], ["N", 0.3333, 0.5, 0.2268], ["N", 0.5, 0.8333, 0.2268], ["N", 0.5, 0.3333, 0.2268], ["N", 0.6667, 0.6667, 0.2268], ["N", 0.8333, 1.0, 0.2268], ["N", 0.6667, 0.1667, 0.2268], ["N", 0.8333, 0.5, 0.2268], ["N", 0.0, 0.8333, 0.2268], ["N", 1.0, 0.3333, 0.2268], ["H", 0.3333, 1.0, 0.2478], ["H", 0.1667, 0.1667, 0.2478], ["H", 0.3333, 0.5, 0.2478], ["H", 0.5, 0.8333, 0.2478], ["H", 0.6667, 0.6667, 0.2478], ["H", 0.6667, 0.1667, 0.2478], ["H", 0.8333, 0.5, 0.2478], ["H", 0.0, 0.8333, 0.2478], ["H", 1.0, 0.3333, 0.2478], ["N", 0.4368, 0.7499, 0.8171], ["Ga", 0.5086, 0.6814, 0.6296], ["O", 0.2327, 0.8558, 0.827], ["Ga", 0.3738, 0.2056, 0.899], ["O", 0.0561, 0.4726, 0.81], ["N", 0.7352, 0.2482, 0.9171], ["Ga", 0.1678, 0.1744, 0.9501], ["Ga", 0.2073, 0.6743, 0.6892], ["O", 0.9607, 0.5556, 0.7559], ["O", 0.6673, 0.0376, 0.6691], ["O", 0.4009, 0.0679, 0.9173], ["O", 0.0911, 0.1246, 0.7702], ["N", 0.9176, 0.2353, 0.8623], ["Ga", 0.0746, 0.1372, 0.8086], ["N", 0.7104, 0.5317, 0.6714], ["N", 0.4874, 0.0013, 0.6196], ["N", 0.7942, 0.2695, 0.7627], ["O", 0.999, 0.1464, 0.6671], ["O", 0.0178, 0.4886, 0.6129], ["Ga", 0.7377, 0.3916, 0.7436], ["Ga", 0.346, 0.3039, 0.8278], ["Ga", 0.5253, 0.8712, 0.8507], ["O", 0.7632, 0.274, 0.8175], ["N", 0.5808, 0.071, 0.8617], ["Ga", 0.4039, 0.0927, 0.6461], ["O", 0.533, 0.5521, 0.7085], ["O", 0.0067, 0.5664, 0.8571], ["O", 0.0551, 0.9762, 0.7133], ["O", 0.8814, 0.5735, 0.9133], ["N", 0.5264, 0.6927, 0.6671], ["Ga", 0.9951, 0.6618, 0.9463], ["O", 0.2412, 0.1175, 0.8163], ["Ga", 0.6867, 0.5116, 0.633], ["Ga", 0.012, 0.964, 0.7508], ["N", 0.0299, 0.4973, 0.9558], ["N", 0.8347, 0.1694, 0.6152], ["Ga", 0.1882, 0.72, 0.8551], ["O", 0.5519, 0.9195, 0.9179], ["O", 0.2037, 0.8064, 0.7213], ["N", 0.1655, 0.813, 0.9588], ["O", 0.3607, 0.8224, 0.6689], ["O", 0.0925, 0.8192, 0.872], ["N", 0.8189, 0.3592, 0.7098], ["Ga", 0.3935, 0.7264, 0.7439], ["O", 0.4849, 0.0209, 0.9651], ["O", 0.5161, 0.5577, 0.8559], ["Ga", 0.6853, 0.7154, 0.8445], ["Ga", 0.9716, 0.4207, 0.7765], ["Ga", 0.4335, 0.4433, 0.9277], ["Ga", 0.5324, 0.3665, 0.6896], ["Ga", 0.8683, 0.3223, 0.9473], ["N", 0.0301, 0.0577, 0.847], ["Ga", 0.6186, 0.4446, 0.8656], ["O", 0.6543, 0.9443, 0.7726], ["N", 0.6715, 0.8493, 0.6164], ["Ga", 0.6775, 0.6778, 0.685], ["O", 0.0725, 0.3676, 0.7518], ["Ga", 0.9286, 0.6493, 0.8781], ["O", 0.87, 0.0914, 0.7221], ["Ga", 0.3299, 0.8193, 0.6302], ["Ga", 0.3706, 0.5337, 0.6875], ["O", 0.2765, 0.3345, 0.8646], ["Ga", 0.6955, 0.2206, 0.6817], ["Ga", 0.0857, 0.2301, 0.8655], ["N", 0.0049, 0.0131, 0.9592], ["N", 0.7995, 0.1374, 0.9611], ["Ga", 0.2588, 0.5432, 0.8164], ["Ga", 0.8779, 0.5137, 0.6832], ["N", 0.1734, 0.3315, 0.6178], ["Ga", 0.1188, 0.7307, 0.7562], ["Ga", 0.1683, 0.9806, 0.8463], ["O", 0.8458, 0.657, 0.9623], ["O", 0.7733, 0.627, 0.8598], ["O", 0.3602, 0.811, 0.8741], ["O", 0.6988, 0.5333, 0.7614], ["Ga", 0.5828, 0.1915, 0.8325], ["O", 0.8485, 0.3613, 0.66], ["Ga", 0.5225, 0.4885, 0.7447], ["Ga", 0.7157, 0.924, 0.7367], ["Ga", 0.837, 0.849, 0.6278], ["N", 0.246, 0.3679, 0.8048], ["O", 0.3089, 0.1435, 0.964], ["Ga", 0.8329, 0.9901, 0.9542], ["Ga", 0.2111, 0.5142, 0.9457], ["O", 0.9228, 0.846, 0.6591], ["Ga", 0.3118, 0.9837, 0.9502], ["O", 0.8803, 0.1042, 0.8069], ["O", 0.568, 0.3507, 0.7266], ["Ga", 0.4941, 0.7552, 0.9361], ["N", 0.6951, 0.8786, 0.8551], ["Ga", 0.7013, 0.4053, 0.9239], ["O", 0.3263, 0.0873, 0.8693], ["Ga", 0.9019, 0.2673, 0.7311], ["Ga", 0.0676, 0.8119, 0.6466], ["Ga", 0.6637, 0.0175, 0.6305], ["O", 0.5202, 0.3251, 0.8352], ["O", 0.5263, 0.0567, 0.8032], ["O", 0.2035, 0.5188, 0.6678], ["N", 0.168, 0.814, 0.6164], ["Ga", 0.8458, 0.0429, 0.8438], ["O", 0.377, 0.3773, 0.6703], ["Ga", 0.5378, 0.8582, 0.6836], ["Ga", 0.9286, 0.0081, 0.6915], ["O", 0.2608, 0.2567, 0.9177], ["Ga", 0.5792, 0.7712, 0.7915], ["O", 0.7426, 0.3677, 0.8648], ["O", 0.3386, 0.3639, 0.7419], ["O", 0.7177, 0.3561, 0.9612], ["O", 0.2373, 0.5598, 0.854], ["Ga", 0.2049, 0.3249, 0.7656], ["N", 0.0458, 0.6867, 0.6772], ["O", 0.7009, 0.3741, 0.6129], ["O", 0.3528, 0.1899, 0.6183], ["N", 0.3694, 0.5689, 0.9154], ["O", 0.5392, 0.8725, 0.7215], ["O", 0.7547, 0.8557, 0.6988], ["O", 0.6606, 0.8295, 0.9602], ["Ga", 0.3585, 0.5318, 0.8756], ["O", 0.3005, 0.6145, 0.7135], ["O", 0.5046, 0.6562, 0.7604], ["O", 0.8152, 0.6759, 0.6136], ["N", 0.2854, 0.7537, 0.7704], ["N", 0.5429, 0.3889, 0.9033], ["Ga", 0.3326, 0.332, 0.6342], ["O", 0.5095, 0.4839, 0.9609], ["O", 0.2225, 0.9785, 0.6643], ["O", 0.3539, 0.6713, 0.9632], ["Ga", 0.4213, 0.9914, 0.8851], ["Ga", 0.8135, 0.7089, 0.7747], ["O", 0.9876, 0.0094, 0.6123], ["O", 0.8189, 0.8478, 0.7518], ["Ga", 0.7246, 0.1253, 0.79], ["Ga", 0.8461, 0.3418, 0.6242], ["O", 0.182, 0.345, 0.9625], ["Ga", 0.3682, 0.8713, 0.8009], ["Ga", 0.0007, 0.1684, 0.6309], ["O", 0.5115, 0.5041, 0.6173], ["Ga", 0.9177, 0.391, 0.84], ["Ga", 0.6257, 0.0812, 0.9393], ["O", 0.0143, 0.815, 0.7697], ["N", 0.5326, 0.2173, 0.6706], ["Ga", 0.1777, 0.5012, 0.6308], ["Ga", 0.1409, 0.8861, 0.6973], ["O", 0.7137, 0.7256, 0.8051], ["Ga", 0.7475, 0.2121, 0.8804], ["N", 0.3398, 0.6611, 0.615]]}, "structure_after_r2scan": {"lattice_angstrom": [[9.567, 5.524, 0.0], [-9.567, 5.524, 0.0], [0.0, 0.0, 48.62]], "sites_fractional": [["Ga", 0.0075, 0.5052, 0.5751], ["Ga", 0.1625, 0.8318, 0.5795], ["Ga", 0.0007, 0.0033, 0.5749], ["Ga", 0.1678, 0.3338, 0.578], ["Ga", 0.3343, 0.6692, 0.5764], ["Ga", 0.3334, 0.1667, 0.5793], ["Ga", 0.5011, 0.5022, 0.5766], ["Ga", 0.6668, 0.8399, 0.5768], ["Ga", 0.4939, 0.0036, 0.5799], ["Ga", 0.6683, 0.3383, 0.5754], ["Ga", 0.8328, 0.6683, 0.5757], ["Ga", 0.8332, 0.1663, 0.5762], ["N", 0.17, 0.6709, 0.563], ["N", 0.3298, 0.0017, 0.565], ["N", 0.1706, 0.1695, 0.5643], ["N", 0.3343, 0.5001, 0.5641], ["N", 0.5001, 0.8398, 0.5642], ["N", 0.499, 0.3346, 0.5646], ["N", 0.6647, 0.6694, 0.5638], ["N", 0.833, 0.0017, 0.5625], ["N", 0.664, 0.1679, 0.5646], ["N", 0.8379, 0.5043, 0.5633], ["N", 0.9995, 0.8347, 0.5639], ["N", 0.0021, 0.3333, 0.5634], ["Ga", 0.1675, 0.668, 0.5235], ["Ga", 0.333, 0.0002, 0.5247], ["Ga", 0.1682, 0.1677, 0.5239], ["Ga", 0.3331, 0.4999, 0.5238], ["Ga", 0.5001, 0.8349, 0.5241], ["Ga", 0.499, 0.3329, 0.5239], ["Ga", 0.6662, 0.6673, 0.5235], ["Ga", 0.8329, 0.0, 0.523], ["Ga", 0.6655, 0.1657, 0.5241], ["Ga", 0.8344, 0.5008, 0.5232], ["Ga", 0.001, 0.8335, 0.5238], ["Ga", 0.0006, 0.333, 0.5235], ["N", 0.0, 0.5, 0.5105], ["N", 0.1667, 0.8333, 0.5105], ["N", 0.0, 0.0, 0.5105], ["N", 0.1667, 0.3333, 0.5105], ["N", 0.3333, 0.6667, 0.5105], ["N", 0.3333, 0.1667, 0.5105], ["N", 0.5, 0.5, 0.5105], ["N", 0.6667, 0.8333, 0.5105], ["N", 0.5, 0.0, 0.5105], ["N", 0.6667, 0.3333, 0.5105], ["N", 0.8333, 0.6667, 0.5105], ["N", 0.8333, 0.1667, 0.5105], ["Ga", 0.0, 0.5, 0.4702], ["Ga", 0.1667, 0.8333, 0.4702], ["Ga", 0.0, 0.0, 0.4702], ["Ga", 0.1667, 0.3333, 0.4702], ["Ga", 0.3333, 0.6667, 0.4702], ["Ga", 0.3333, 0.1667, 0.4702], ["Ga", 0.5, 0.5, 0.4702], ["Ga", 0.6667, 0.8333, 0.4702], ["Ga", 0.5, 0.0, 0.4702], ["Ga", 0.6667, 0.3333, 0.4702], ["Ga", 0.8333, 0.6667, 0.4702], ["Ga", 0.8333, 0.1667, 0.4702], ["N", 0.1667, 0.6667, 0.4571], ["N", 0.3333, 1.0, 0.4571], ["N", 0.1667, 0.1667, 0.4571], ["N", 0.3333, 0.5, 0.4571], ["N", 0.5, 0.8333, 0.4571], ["N", 0.5, 0.3333, 0.4571], ["N", 0.6667, 0.6667, 0.4571], ["N", 0.8333, 1.0, 0.4571], ["N", 0.6667, 0.1667, 0.4571], ["N", 0.8333, 0.5, 0.4571], ["N", 0.0, 0.8333, 0.4571], ["N", 1.0, 0.3333, 0.4571], ["Ga", 0.1667, 0.6667, 0.4168], ["Ga", 0.3333, 1.0, 0.4168], ["Ga", 0.1667, 0.1667, 0.4168], ["Ga", 0.3333, 0.5, 0.4168], ["Ga", 0.5, 0.8333, 0.4168], ["Ga", 0.5, 0.3333, 0.4168], ["Ga", 0.6667, 0.6667, 0.4168], ["Ga", 0.8333, 1.0, 0.4168], ["Ga", 0.6667, 0.1667, 0.4168], ["Ga", 0.8333, 0.5, 0.4168], ["Ga", 0.0, 0.8333, 0.4168], ["Ga", 1.0, 0.3333, 0.4168], ["N", 0.0, 0.5, 0.4037], ["N", 0.1667, 0.8333, 0.4037], ["N", 0.0, 0.0, 0.4037], ["N", 0.1667, 0.3333, 0.4037], ["N", 0.3333, 0.6667, 0.4037], ["N", 0.3333, 0.1667, 0.4037], ["N", 0.5, 0.5, 0.4037], ["N", 0.6667, 0.8333, 0.4037], ["N", 0.5, 0.0, 0.4037], ["N", 0.6667, 0.3333, 0.4037], ["N", 0.8333, 0.6667, 0.4037], ["N", 0.8333, 0.1667, 0.4037], ["Ga", 0.0, 0.5, 0.3634], ["Ga", 0.1667, 0.8333, 0.3634], ["Ga", 0.0, 0.0, 0.3634], ["Ga", 0.1667, 0.3333, 0.3634], ["Ga", 0.3333, 0.6667, 0.3634], ["Ga", 0.3333, 0.1667, 0.3634], ["Ga", 0.5, 0.5, 0.3634], ["Ga", 0.6667, 0.8333, 0.3634], ["Ga", 0.5, 0.0, 0.3634], ["Ga", 0.6667, 0.3333, 0.3634], ["Ga", 0.8333, 0.6667, 0.3634], ["Ga", 0.8333, 0.1667, 0.3634], ["N", 0.1667, 0.6667, 0.3502], ["N", 0.3333, 1.0, 0.3502], ["N", 0.1667, 0.1667, 0.3502], ["N", 0.3333, 0.5, 0.3502], ["N", 0.5, 0.8333, 0.3502], ["N", 0.5, 0.3333, 0.3502], ["N", 0.6667, 0.6667, 0.3502], ["N", 0.8333, 1.0, 0.3502], ["N", 0.6667, 0.1667, 0.3502], ["N", 0.8333, 0.5, 0.3502], ["N", 0.0, 0.8333, 0.3502], ["N", 1.0, 0.3333, 0.3502], ["H", 0.3333, 1.0, 0.3293], ["H", 0.1667, 0.1667, 0.3293], ["H", 0.3333, 0.5, 0.3293], ["H", 0.5, 0.8333, 0.3293], ["H", 0.6667, 0.6667, 0.3293], ["H", 0.6667, 0.1667, 0.3293], ["H", 0.8333, 0.5, 0.3293], ["H", 0.0, 0.8333, 0.3293], ["H", 1.0, 0.3333, 0.3293], ["Ga", 0.0042, 0.4984, 0.9984], ["Ga", 0.1613, 0.8265, 0.998], ["Ga", 0.0023, 0.9965, 0.999], ["Ga", 0.1669, 0.3345, 0.0016], ["Ga", 0.3359, 0.6696, 0.0017], ["Ga", 0.3333, 0.1639, 0.0019], ["Ga", 0.4982, 0.4955, 0.998], ["Ga", 0.6609, 0.8238, 0.0004], ["Ga", 0.4987, 0.0027, 0.0024], ["Ga", 0.6718, 0.3387, 0.9988], ["Ga", 0.8342, 0.6649, 0.9992], ["Ga", 0.8258, 0.1587, 0.0007], ["N", 0.1663, 0.6633, 0.0131], ["N", 0.3273, 0.9939, 0.0139], ["N", 0.166, 0.1669, 0.0135], ["N", 0.3352, 0.5006, 0.0134], ["N", 0.502, 0.8356, 0.0136], ["N", 0.5022, 0.3317, 0.0125], ["N", 0.6641, 0.6607, 0.0127], ["N", 0.8305, 0.9928, 0.0128], ["N", 0.6662, 0.1696, 0.0138], ["N", 0.8393, 0.4999, 0.0131], ["N", 0.0003, 0.8325, 0.0133], ["N", 0.9961, 0.3284, 0.0126], ["Ga", 0.1658, 0.6663, 0.0531], ["Ga", 0.3314, 0.9983, 0.0536], ["Ga", 0.166, 0.1662, 0.0535], ["Ga", 0.3345, 0.5001, 0.0534], ["Ga", 0.5007, 0.8338, 0.0538], ["Ga", 0.5012, 0.3338, 0.0529], ["Ga", 0.6667, 0.6655, 0.0529], ["Ga", 0.8333, 0.9988, 0.0531], ["Ga", 0.667, 0.1682, 0.0535], ["Ga", 0.8346, 0.5002, 0.0529], ["Ga", 0.0003, 0.8332, 0.0529], ["Ga", 0.9993, 0.3335, 0.0531], ["N", 0.0, 0.5, 0.0666], ["N", 0.1667, 0.8333, 0.0666], ["N", 0.0, 0.0, 0.0666], ["N", 0.1667, 0.3333, 0.0666], ["N", 0.3333, 0.6667, 0.0666], ["N", 0.3333, 0.1667, 0.0666], ["N", 0.5, 0.5, 0.0666], ["N", 0.6667, 0.8333, 0.0666], ["N", 0.5, 0.0, 0.0666], ["N", 0.6667, 0.3333, 0.0666], ["N", 0.8333, 0.6667, 0.0666], ["N", 0.8333, 0.1667, 0.0666], ["Ga", 0.0, 0.5, 0.1068], ["Ga", 0.1667, 0.8333, 0.1068], ["Ga", 0.0, 0.0, 0.1068], ["Ga", 0.1667, 0.3333, 0.1068], ["Ga", 0.3333, 0.6667, 0.1068], ["Ga", 0.3333, 0.1667, 0.1068], ["Ga", 0.5, 0.5, 0.1068], ["Ga", 0.6667, 0.8333, 0.1068], ["Ga", 0.5, 0.0, 0.1068], ["Ga", 0.6667, 0.3333, 0.1068], ["Ga", 0.8333, 0.6667, 0.1068], ["Ga", 0.8333, 0.1667, 0.1068], ["N", 0.1667, 0.6667, 0.12], ["N", 0.3333, 1.0, 0.12], ["N", 0.1667, 0.1667, 0.12], ["N", 0.3333, 0.5, 0.12], ["N", 0.5, 0.8333, 0.12], ["N", 0.5, 0.3333, 0.12], ["N", 0.6667, 0.6667, 0.12], ["N", 0.8333, 1.0, 0.12], ["N", 0.6667, 0.1667, 0.12], ["N", 0.8333, 0.5, 0.12], ["N", 0.0, 0.8333, 0.12], ["N", 1.0, 0.3333, 0.12], ["Ga", 0.1667, 0.6667, 0.1603], ["Ga", 0.3333, 1.0, 0.1603], ["Ga", 0.1667, 0.1667, 0.1603], ["Ga", 0.3333, 0.5, 0.1603], ["Ga", 0.5, 0.8333, 0.1603], ["Ga", 0.5, 0.3333, 0.1603], ["Ga", 0.6667, 0.6667, 0.1603], ["Ga", 0.8333, 1.0, 0.1603], ["Ga", 0.6667, 0.1667, 0.1603], ["Ga", 0.8333, 0.5, 0.1603], ["Ga", 0.0, 0.8333, 0.1603], ["Ga", 1.0, 0.3333, 0.1603], ["N", 0.0, 0.5, 0.1734], ["N", 0.1667, 0.8333, 0.1734], ["N", 0.0, 0.0, 0.1734], ["N", 0.1667, 0.3333, 0.1734], ["N", 0.3333, 0.6667, 0.1734], ["N", 0.3333, 0.1667, 0.1734], ["N", 0.5, 0.5, 0.1734], ["N", 0.6667, 0.8333, 0.1734], ["N", 0.5, 0.0, 0.1734], ["N", 0.6667, 0.3333, 0.1734], ["N", 0.8333, 0.6667, 0.1734], ["N", 0.8333, 0.1667, 0.1734], ["Ga", 0.0, 0.5, 0.2137], ["Ga", 0.1667, 0.8333, 0.2137], ["Ga", 0.0, 0.0, 0.2137], ["Ga", 0.1667, 0.3333, 0.2137], ["Ga", 0.3333, 0.6667, 0.2137], ["Ga", 0.3333, 0.1667, 0.2137], ["Ga", 0.5, 0.5, 0.2137], ["Ga", 0.6667, 0.8333, 0.2137], ["Ga", 0.5, 0.0, 0.2137], ["Ga", 0.6667, 0.3333, 0.2137], ["Ga", 0.8333, 0.6667, 0.2137], ["Ga", 0.8333, 0.1667, 0.2137], ["N", 0.1667, 0.6667, 0.2268], ["N", 0.3333, 1.0, 0.2268], ["N", 0.1667, 0.1667, 0.2268], ["N", 0.3333, 0.5, 0.2268], ["N", 0.5, 0.8333, 0.2268], ["N", 0.5, 0.3333, 0.2268], ["N", 0.6667, 0.6667, 0.2268], ["N", 0.8333, 1.0, 0.2268], ["N", 0.6667, 0.1667, 0.2268], ["N", 0.8333, 0.5, 0.2268], ["N", 0.0, 0.8333, 0.2268], ["N", 1.0, 0.3333, 0.2268], ["H", 0.3333, 1.0, 0.2478], ["H", 0.1667, 0.1667, 0.2478], ["H", 0.3333, 0.5, 0.2478], ["H", 0.5, 0.8333, 0.2478], ["H", 0.6667, 0.6667, 0.2478], ["H", 0.6667, 0.1667, 0.2478], ["H", 0.8333, 0.5, 0.2478], ["H", 0.0, 0.8333, 0.2478], ["H", 1.0, 0.3333, 0.2478], ["N", 0.4364, 0.7523, 0.8179], ["Ga", 0.5054, 0.681, 0.6302], ["O", 0.2306, 0.8553, 0.8276], ["Ga", 0.3711, 0.2075, 0.8988], ["O", 0.0534, 0.474, 0.8105], ["N", 0.7317, 0.2479, 0.9173], ["Ga", 0.1638, 0.1738, 0.95], ["Ga", 0.203, 0.6746, 0.69], ["O", 0.9572, 0.5594, 0.7566], ["O", 0.6633, 0.0375, 0.6697], ["O", 0.4014, 0.0709, 0.9174], ["O", 0.0855, 0.1262, 0.7709], ["N", 0.9158, 0.2366, 0.8633], ["Ga", 0.0693, 0.1368, 0.8093], ["N", 0.7056, 0.5308, 0.6719], ["N", 0.4836, 0.9993, 0.6202], ["N", 0.7901, 0.2725, 0.7636], ["O", 0.9933, 0.1427, 0.6675], ["O", 0.0154, 0.4869, 0.6133], ["Ga", 0.7306, 0.3914, 0.7442], ["Ga", 0.3413, 0.3024, 0.8279], ["Ga", 0.5234, 0.8732, 0.8512], ["O", 0.7605, 0.2745, 0.8184], ["N", 0.5764, 0.072, 0.862], ["Ga", 0.3993, 0.0909, 0.6468], ["O", 0.5289, 0.5532, 0.7089], ["O", 0.0051, 0.5644, 0.8582], ["O", 0.0522, 0.9776, 0.7142], ["O", 0.8779, 0.5734, 0.9137], ["N", 0.5229, 0.6943, 0.6678], ["Ga", 0.9931, 0.6611, 0.9462], ["O", 0.2353, 0.1162, 0.8168], ["Ga", 0.683, 0.5098, 0.6336], ["Ga", 0.01, 0.9652, 0.7517], ["N", 0.0273, 0.4964, 0.9562], ["N", 0.8318, 0.1684, 0.6158], ["Ga", 0.1858, 0.7195, 0.8555], ["O", 0.5531, 0.9177, 0.9189], ["O", 0.2019, 0.809, 0.7222], ["N", 0.1633, 0.814, 0.9588], ["O", 0.3555, 0.8223, 0.6695], ["O", 0.0879, 0.8183, 0.8724], ["N", 0.8131, 0.3596, 0.7105], ["Ga", 0.39, 0.7261, 0.7446], ["O", 0.4819, 0.022, 0.9652], ["O", 0.5149, 0.5595, 0.8568], ["Ga", 0.6829, 0.7178, 0.8451], ["Ga", 0.9686, 0.4244, 0.7769], ["Ga", 0.4306, 0.4433, 0.9277], ["Ga", 0.5284, 0.3669, 0.6901], ["Ga", 0.865, 0.3221, 0.9472], ["N", 0.0257, 0.0573, 0.8479], ["Ga", 0.615, 0.4463, 0.8658], ["O", 0.6513, 0.9461, 0.7731], ["N", 0.6686, 0.8485, 0.6169], ["Ga", 0.6735, 0.6783, 0.6853], ["O", 0.0666, 0.3677, 0.7524], ["Ga", 0.9248, 0.6477, 0.8782], ["O", 0.8642, 0.092, 0.7227], ["Ga", 0.3253, 0.8174, 0.6309], ["Ga", 0.3672, 0.5348, 0.6881], ["O", 0.2747, 0.3348, 0.865], ["Ga", 0.6919, 0.2213, 0.6821], ["Ga", 0.0839, 0.2309, 0.8659], ["N", 0.001, 0.0136, 0.9594], ["N", 0.7961, 0.1362, 0.9612], ["Ga", 0.2569, 0.5457, 0.8163], ["Ga", 0.8733, 0.5135, 0.6836], ["N", 0.1703, 0.3297, 0.6183], ["Ga", 0.1169, 0.7327, 0.7569], ["Ga", 0.1622, 0.979, 0.8464], ["O", 0.8459, 0.6591, 0.9628], ["O", 0.7708, 0.6288, 0.8603], ["O", 0.3566, 0.8125, 0.8749], ["O", 0.6942, 0.5346, 0.762], ["Ga", 0.5788, 0.1918, 0.8325], ["O", 0.8458, 0.3612, 0.6605], ["Ga", 0.5182, 0.49, 0.7452], ["Ga", 0.7118, 0.923, 0.7375], ["Ga", 0.8334, 0.8468, 0.6282], ["N", 0.2409, 0.3678, 0.8055], ["O", 0.3039, 0.1416, 0.9641], ["Ga", 0.8285, 0.9884, 0.9535], ["Ga", 0.2084, 0.5138, 0.9455], ["O", 0.9164, 0.8415, 0.6595], ["Ga", 0.3097, 0.9841, 0.9497], ["O", 0.8756, 0.105, 0.8079], ["O", 0.5611, 0.3498, 0.7271], ["Ga", 0.4907, 0.7526, 0.9365], ["N", 0.6923, 0.8795, 0.857], ["Ga", 0.6986, 0.405, 0.9237], ["O", 0.3182, 0.0859, 0.8698], ["Ga", 0.8959, 0.2678, 0.7319], ["Ga", 0.0633, 0.8113, 0.6474], ["Ga", 0.6602, 0.0165, 0.6312], ["O", 0.5149, 0.3236, 0.8359], ["O", 0.5228, 0.0575, 0.8035], ["O", 0.1997, 0.5195, 0.6681], ["N", 0.1633, 0.8117, 0.6172], ["Ga", 0.8421, 0.0435, 0.8447], ["O", 0.3727, 0.3772, 0.6706], ["Ga", 0.5322, 0.8587, 0.6843], ["Ga", 0.924, 0.0099, 0.693], ["O", 0.2577, 0.257, 0.918], ["Ga", 0.5774, 0.7733, 0.792], ["O", 0.7394, 0.3706, 0.8657], ["O", 0.3343, 0.3666, 0.7428], ["O", 0.7157, 0.3567, 0.9614], ["O", 0.2359, 0.5613, 0.8542], ["Ga", 0.1992, 0.3256, 0.7663], ["N", 0.0417, 0.6877, 0.6784], ["O", 0.6985, 0.3732, 0.6133], ["O", 0.349, 0.1882, 0.6185], ["N", 0.3647, 0.5677, 0.9156], ["O", 0.5355, 0.8722, 0.722], ["O", 0.753, 0.8536, 0.7002], ["O", 0.6585, 0.8267, 0.9607], ["Ga", 0.3556, 0.5321, 0.8756], ["O", 0.2976, 0.6155, 0.714], ["O", 0.5025, 0.6577, 0.761], ["O", 0.8108, 0.6737, 0.6139], ["N", 0.2804, 0.7489, 0.7715], ["N", 0.5396, 0.3896, 0.9037], ["Ga", 0.3302, 0.3313, 0.6345], ["O", 0.5047, 0.4852, 0.9611], ["O", 0.2184, 0.9784, 0.665], ["O", 0.35, 0.6704, 0.9635], ["Ga", 0.4148, 0.9938, 0.8844], ["Ga", 0.8114, 0.7097, 0.7755], ["O", 0.9841, 0.0076, 0.6127], ["O", 0.8171, 0.8507, 0.7533], ["Ga", 0.7218, 0.1269, 0.7905], ["Ga", 0.8434, 0.3408, 0.6248], ["O", 0.1787, 0.3444, 0.9627], ["Ga", 0.3663, 0.8714, 0.8014], ["Ga", 0.9977, 0.1667, 0.6315], ["O", 0.5078, 0.5032, 0.6176], ["Ga", 0.917, 0.3911, 0.8404], ["Ga", 0.622, 0.0808, 0.9391], ["O", 0.0135, 0.8176, 0.7708], ["N", 0.528, 0.2166, 0.6711], ["Ga", 0.1749, 0.4995, 0.6312], ["Ga", 0.1369, 0.8866, 0.6982], ["O", 0.7116, 0.7272, 0.8059], ["Ga", 0.7438, 0.2139, 0.8804], ["N", 0.3366, 0.6599, 0.6155]]}, "definitions": "The barrier for holes is the channel's valence edge less the insulator's, and that for electrons is the insulator's conduction edge less the channel's. By our own rule, the glass's valence edge passes over one filled level for every 20 anions, which in oxides usually puts it 0.2 to 0.7 eV under the highest, and with nitrogen can put it further. Its conduction edge passes over up to as many empty levels that are spread over fewer than ten atoms.", "run_times": ["r²SCAN and HSE06 on the channel's crystal (4 atoms): 11 s on 16 vCPUs (Intel Xeon).", "melt, quench and vibrations of the glass with PET-MAD, 6 runs (129 atoms): 2,944 to 3,300 s each on 4 vCPUs (AMD EPYC).", "r²SCAN relaxation of the glass in the DFT code, 6 runs (129 atoms): 248 to 1,184 s each on 16 vCPUs (Intel Xeon).", "levels of the glass in the DFT code, once with HSE06 and twice with dielectric-dependent PBE0, 6 runs (129 atoms): 490 to 1,210 s each on 16 vCPUs (AMD EPYC, Intel Xeon).", "melt and quench of the insulator on the channel with PET-MAD, 10 runs (314 atoms): 1,257 to 2,028 s each on 16 vCPUs (AMD EPYC, Intel Xeon).", "r²SCAN relaxation of the stack in the DFT code, 10 runs (404 atoms): 375 to 792 s each on 16 vCPUs (AMD EPYC, Intel Xeon)."]}